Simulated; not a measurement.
{"step": "SiCl2F* → SiCl2* + F*", "face": "HfSi(210)", "about": "Part of a network of reactions for the thermal atomic layer deposition of HfSi on itself. The slab was cut from the crystal at rev-vdW-DF2's lattice (a = 6.878, b = 3.778, c = 5.234 Å), and is 6.0 Å thick, with its lowest 42% of atoms held and Si outermost. In rev-vdW-DF2 it had the lowest surface energy of 39 endings of 9 low-index faces that aren't polar, each in its smallest cell, at chemical potentials midway between those of the film's equilibria with its two neighbouring solids. In rev-vdW-DF2's tests of this slab with Cl, CO and an adatom, a finer k-mesh than the energies' moved an energy of adsorption by up to 0.004 eV (0.2%), a wider cell (where the site was the same) by 0.009 eV (0.5%), and more held layers by 0.07 eV (4.1%), where the percentages are of those energies' mean size.", "method": "Plane-wave PAW DFT in our DFT code. rev-vdW-DF2 made the structures and vibrations, from starts that learned potentials proposed, and r²SCAN+rVV10, optB88-vdW and RPBE are single points on those structures. optB88-vdW is close kin to rev-vdW-DF2, so their agreement shows little, and RPBE has no dispersion, so it binds large fragments too weakly. A star marks what is adsorbed. Each fragment is alone in its cell on a clean face, where a film that grows is crowded and rough. Energies are electronic, with no zero-point energy unless they say so. The slab is Hf24Si24, with its lowest 20 atoms held, in a cell of 1.07 nm² by 22.5 Å, with a dipole correction. Its k-mesh is 2×2 shifted for structures and 3×3 for energies, which are extrapolated from a Gaussian smearing of 0.2 eV. Each energy had a search for lower electronic states. rev-vdW-DF2's also tested for a magnet, and the other methods have spin only where it found one. Wavenumbers are with the slab held still, so by the reduced mass the stretch of a bond to one of its atoms is too low, by up to about half where that atom is much the lighter. Reactants and products are each at their lowest found, and apart, from runs that aren't among those timed here. Atoms count as bonded within 1.22 times the sum of their covalent radii plus 0.1 Å, and hollows of different stacking aren't told apart.", "search": "The learned potential PET-MAD began 18 scans and 40 guesses with the bonds half made, and refined the lowest, which it also tried at 24 other places. Another learned potential climbed from 32 copies of the lowest tops. DFT tried 3 of the lowest paths, and a lower one may exist. Moves between sites and conformers are taken to be faster than the step. One calculator jumped between all these structures, which is the likely cause of any warning on its trajectory's energy.", "known_errors": ["Against 15 barriers of small molecules on Ru, Rh, Ir and NiAl, derived from measurements (three are those of functionals that match molecular beams, one of them RPBE), the mean absolute error was 0.41 eV (46% of the mean size) in rev-vdW-DF2, 0.50 (55%) in r²SCAN+rVV10, 0.35 (39%) in optB88-vdW and 0.16 (18%) in RPBE. On average rev-vdW-DF2 put the 7 from the gas 0.56 eV (77%) too low, the 5 splittings on the surface 0.29 eV (31%) too low and the 3 recombinations 0.28 eV (22%) too high. In rev-vdW-DF2, 29 differences between them of over 0.2 eV (0.87 on average) were 58% off, and 86% had the right sign. So rev-vdW-DF2 missed our pass mark (0.2 eV and 25%, with differences under 50% off and 85% right in sign). RPBE met it. Trends between faces are barely tested. No measured case had a halogen, a precursor or a large ligand, or was on Mo or a silicide.", "A random 162 steps were searched again on PET-MAD alone, about three times as hard and from another seed. In rev-vdW-DF2 its top was over 0.1 eV lower (about 14% of a typical barrier) in 24, and that much higher in 11. Only 10 of the lower ones were converged saddles that lead to the products, and those were at most 0.5 eV lower.", "As a test of the program alone, VASP made r²SCAN+rVV10 single points on the same structures for 1099 steps of smaller fragments without spin. Its barriers differed from our DFT code's by a mean 0.004 eV (0.6% of their mean size), and by at most 0.03."], "outcome": "The top is a saddle that was converged on DFT's forces, with a negative curvature along its mode. DFT relaxations from its two sides gave the structures before and after it. Those could stop at 0.05 eV/Å, so either may be a shelf and no true minimum.", "top_above_the_reactants_eV": {"rev-vdW-DF2": 0.58, "r²SCAN+rVV10": 0.66, "optB88-vdW": 0.57, "RPBE": 0.49, "range": "0.17 eV, 30% of their mean size (0.09 eV without RPBE)"}, "reaction_energy_eV": {"rev-vdW-DF2": 0.0, "r²SCAN+rVV10": 0.09, "optB88-vdW": -0.01, "RPBE": 0.01, "range": "0.10 eV, of values near zero (0.10 eV without RPBE)", "signs": "too near zero to tell"}, "rates": {"about": "By transition-state theory, at kT/h over the highest in free energy of the top and the two sides, with no tunnelling, diffusion or count of equivalent paths. Where two fragments meet, a constant is per site, and is to be multiplied by both coverages. The adsorbate's atoms vibrate harmonically on a rigid slab, with imaginary modes and those under 50 cm⁻¹ raised to that, which understates the entropy of what is loosely bound.", "°C": [200, 300, 400], "forward": {"rev-vdW-DF2_zero_point_change_to_the_top_eV": -0.02, "rev-vdW-DF2_prefactor_over_the_top_at_300_°C_per_s": "7.8e+12", "log10_rate_constant_per_s": {"rev-vdW-DF2": [6.9, 8.0, 8.7], "r²SCAN+rVV10": [6.1, 7.3, 8.1], "optB88-vdW": [7.1, 8.1, 8.9], "RPBE": [7.9, 8.8, 9.4], "range": [1.8, 1.5, 1.3], "range_without_RPBE": [1.0, 0.8, 0.8]}}, "backward": {"rev-vdW-DF2_zero_point_change_to_the_top_eV": 0.0, "rev-vdW-DF2_prefactor_over_the_top_at_300_°C_per_s": "3.2e+12", "log10_rate_constant_per_s": {"rev-vdW-DF2": [6.3, 7.4, 8.1], "r²SCAN+rVV10": [6.4, 7.5, 8.2], "optB88-vdW": [6.4, 7.5, 8.2], "RPBE": [7.4, 8.3, 8.9], "range": [1.1, 0.9, 0.8], "range_without_RPBE": [0.1, 0.1, 0.1]}}}, "in_rev-vdW-DF2": {"apart": {"SiCl2F*": "Si to 1 Hf; Cl to 1 Hf (×2)", "SiCl2*": "Cl to 1 Hf (×2); Si to 3 Hf and 1 Si", "F*": "F to 1 Hf"}, "along_the_path": {"before": {"eV_against_the_top_on_the_structures_mesh": -0.25, "parting_F1–Si2_Å": 1.75, "bonded": "F to 1 Hf; Si to 2 Hf; Cl to 1 Hf"}, "top": {"eV_against_the_top_on_the_structures_mesh": 0.0, "parting_F1–Si2_Å": 2.38, "bonded": "F to 1 Hf; Si to 1 Hf; Cl to 1 Hf"}, "after": {"eV_against_the_top_on_the_structures_mesh": -0.32, "parting_F1–Si2_Å": 4.0, "bonded": "F to 1 Hf; Si to 2 Hf and 1 Si; Cl to 1 Hf"}}, "at_the_top": {"bonds_to_the_slab_Å": {"F1–Hf(s)": [2.01], "Si2–Hf(s)": [2.57], "Cl3–Hf(s)": [2.75]}, "own_bonds_Å": {"Si2–Cl3": 2.23, "Si2–Cl4": 2.07}, "bader_charge_e": -0.97, "bader_charges_e": {"F1": -0.74, "Si2": 1.2, "Cl3": -0.71, "Cl4": -0.71}, "work_function_eV": {"clean": 4.4, "with_it": 4.87}, "d_band_centre_of_the_bonded_atoms_when_clean_eV": 1.4, "largest_move_of_a_slab_atom_Å": 0.33, "wavenumbers_cm-1": "157i 55 59 86 115 149 165 176 209 347 456 527", "structure_Å": "F1 0.00 0.00 1.77; Si2 2.16 -0.99 1.63; Cl3 1.65 -3.06 2.28; Cl4 2.60 -0.16 3.47; Hf(s) -0.31 0.59 -0.12; Hf(s) 2.68 -0.70 -0.87; Hf(s) 2.03 -3.96 -0.30"}}, "run_times": ["a search for a fragment's poses with the learned potential PET-MAD (52 atoms): 177 s on 16 vCPUs (Intel Xeon).", "a search for a step's saddles with the learned potential PET-MAD (52 atoms): 558 s on 16 vCPUs (Intel Xeon).", "rev-vdW-DF2 search for a saddle and its ends in our DFT code, with the learned potential PET-MAD choosing the steps, 2 runs (52 atoms): 182 to 315 s each on 16 vCPUs (AMD EPYC).", "rev-vdW-DF2 relaxation of a slab in our DFT code (48 atoms): 69 s on 16 vCPUs (Intel Xeon).", "rev-vdW-DF2 single point on a slab in our DFT code, with a search for lower electronic states, 3 runs (48 to 52 atoms): 25 to 248 s each on 16 vCPUs (AMD EPYC, Intel Xeon).", "r²SCAN+rVV10 single point on a slab in our DFT code, with a search for lower electronic states, 2 runs (48 to 52 atoms): 90 to 166 s each on 16 vCPUs (AMD EPYC, Intel Xeon).", "optB88-vdW single point on a slab in our DFT code, with a search for lower electronic states, 2 runs (48 to 52 atoms): 50 to 62 s each on 16 vCPUs (AMD EPYC, Intel Xeon).", "RPBE single point on a slab in our DFT code, with a search for lower electronic states, 2 runs (48 to 52 atoms): 24 to 102 s each on 16 vCPUs (AMD EPYC, Intel Xeon).", "searches for saddles and their ends with a learned potential, and not DFT (52 atoms): 16 s on one shared H100.", "rev-vdW-DF2 force constants of an adsorbate by finite differences in our DFT code (52 atoms): 351 s on 16 vCPUs (AMD EPYC)."]}